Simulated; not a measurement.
{"formula": "SrGeV2O8", "space_group": "C2/c", "property": "band gap under pressure", "method": {"name": "r²SCAN, from cells of slightly less and more volume with the shape and atoms relaxed, at 0 K", "program": "dft", "known_error": "In our tests of r²SCAN on nine mostly stiff crystals without moments, the gap's dE/d ln V was on average 1.0 eV from the measured one and its dE/dP 7 meV per GPa, though a soft crystal's error per GPa can be many times that."}, "notes": ["The remaining notes are on the crystal's structure and ground state.", "In our tests on thirteen oxides of pentavalent V, the gap in r²SCAN was from 13% narrower than the measured one to 30% wider, and more often wider."], "values": {"gap_slope_with_pressure_meV_per_GPa": 24.3, "gap_slope_with_log_volume_eV": -1.6, "least_direct_gap_slope_with_log_volume_eV": -1.03, "hydrostatic_bulk_modulus_GPa": 66.1}, "structure": {"cell": {"a": 16.304, "b": 5.492, "c": 8.427, "beta": 119.12}, "sites": [["Sr", "4e", 0, 0.669, 0.25], ["Ge", "4c", 0.25, 0.25, 0], ["V", "8f", 0.1469, 0.2305, 0.2655], ["O", "8f", 0.0405, 0.28, 0.0954], ["O", "8f", 0.1444, 0.0536, 0.8613], ["O", "8f", 0.1686, 0.4755, 0.414], ["O", "8f", 0.2274, 0.225, 0.1954]], "relaxed_in": "r²SCAN", "starting_structure": "a guess, made by putting other elements into another crystal's structure, and relaxing or resizing it with learned potentials"}, "ground_state": {"method": "r²SCAN", "program": "dft", "energy_above_hull_meV_per_atom": 0, "band_gap_eV": 3.54, "magnetic_order": "none"}, "notes_on_the_results": {"notes": ["With 2% less and more volume (steps of 0.02 in ln V), and the shape and atoms relaxed, the pressure changes by +1.36 and −1.28 GPa, which is a bulk modulus of 66.1 GPa. Each 1% of volume changes a by 0.57%, b by 0.06% and c by 0.54%, and the angles too.", "The r²SCAN gap changes by +31 meV when squeezed and by −33 meV when stretched, so dE/d ln V is −1.60 eV and dE/dP is 24.3 meV per GPa.", "The least direct gap changes by +19 meV when squeezed and by −22 meV when stretched, so its dE/d ln V is −1.03 eV and its dE/dP is 15.6 meV per GPa."]}, "run_times": {"this_property": ["r²SCAN relaxation in a fixed cell, 9 runs (24 atoms, 120 k-points): from 16 s (4 steps) to 32 s (5 steps) on 16 vCPUs (AMD EPYC), summing to 3.3 min.", "r²SCAN single point with band energies, 3 runs (24 atoms, 36 k-points, bands at 48 k-points): 10 to 12 s each on 16 vCPUs (AMD EPYC), summing to 34 s.", "Together these used 62 vCPU-minutes."]}}